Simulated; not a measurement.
{"formula": "AgMn2Cl6", "space_group": "P-31m", "property": "orbital make-up of the electronic states", "method": {"name": "r²SCAN+U (U = 1.7 eV on Mn), with Löwdin's projections of the states", "program": "our DFT code", "known_error": "In our tests on eleven compounds of Cr to Ni, VASP's U, which acts on other orbitals than our DFT code's, gave the d states 1 to 9 points more of the valence edge, in one made the lowest empty state another band's, and moved the d states' centre up by up to 0.4 eV and the anion's p down by up to 0.6 in the five where those were compared, while another choice of orbitals often changes a share by 10 to 60% of itself."}, "notes": ["Our DFT code projects the states on free atoms' orbitals, made orthogonal by Löwdin's method, and our own script averages over energy, so counts and shares are approximate.", "A shell's centre is the mean energy of the middle 80% of its filled states, over all its element's atoms, and its marks are the means around their 10% and 90% points. Its count includes its share of the bonds, so a formally empty shell has one too.", "Energies are from the Fermi level, and states are counted down to −12 eV, or −17 for Cl 3p. A shell may have gaps between its marks, so its centre is a mean and needn't be a level. Weight in a distant band can pull a mark far out, and the centre too.", "The U lowers the filled states of the shell that it acts on and raises the empty ones, so these figures depend on its size.", "Densities of states are of both spins, and are converged to about 5%, except beside narrow peaks and in dips. Those at the Fermi level are averaged over about 0.1 eV, so beside a steep edge they take in its tail.", "The rest of the states lies in shells that aren't named, such as most elements' outer s, or in no orbital, as between the atoms. Most metals' empty p shells aren't projected on, so their neighbours' counts and shares take in part of that weight.", "The remaining notes are on the crystal's structure and ground state.", "r²SCAN+U can choose the wrong magnetic order, or give one to a crystal that really has none."], "caution": "The crystal's structure or ground state is in some doubt; see the notes after the results.", "structure": {"cell": {"a": 6.326, "c": 5.848}, "sites": [["Ag", "1a", 0, 0, 0], ["Mn", "2d", "1/3", "2/3", 0.5], ["Cl", "6k", 0.3464, 0, 0.2609]], "relaxed_in": "r²SCAN+U (U = 1.7 eV on Mn)", "starting_structure": "a calculated one from the Alexandria database"}, "values": {"filled_shells": {"Ag 4d": {"electrons_per_atom": 9.7, "centre_eV": -2.63, "lower_mark_eV": -4.2, "upper_mark_eV": -1.0}, "Mn 3d": {"electrons_per_atom": 5.1, "centre_eV": -3.36, "lower_mark_eV": -4.7, "upper_mark_eV": -1.1}, "Cl 3p": {"electrons_per_atom": 5.6, "centre_eV": -2.71, "lower_mark_eV": -4.6, "upper_mark_eV": -0.9}}, "states_at_the_fermi_level_per_eV_per_atom": 0.5, "mean_states_per_eV_per_atom_in_ranges_from_the_fermi_level": {"−1.5 to 0 eV": 0.81, "−0.3 to 0 eV": 0.43, "0 to 0.3 eV": 0.37, "0 to 1.5 eV": 0.074}, "shares_at_the_fermi_level_percent": {"Cl 3p": 61, "Mn 3d": 20, "Ag 4d": 18, "the rest": 1}, "states_at_the_fermi_level_per_eV_per_atom_of_its_element": {"Ag 4d": 0.79, "Mn 3d": 0.46, "Cl 3p": 0.45}}, "ground_state": {"method": "r²SCAN+U", "program": "our DFT code", "energy_above_hull_meV_per_atom": 13, "magnetic_order": "ferromagnetic"}, "notes_on_the_results": {"notes": ["Within 1.5 eV of the Fermi level the density of states, per eV and atom and averaged over about 0.1 eV, is highest (1.45) at −1.05 eV. Within 1.5 eV of the Fermi level it is lowest (0.000) at the upper end of that range.", "The remaining notes are on the crystal's structure and ground state.", "The Mn ions lie on a symmetry axis and, by a rough count from the net moment, may have their d level partly filled. Uniform strains that split it led to no clearly lower state, but no run started from a Jahn–Teller distortion that alternates from ion to ion. So r²SCAN+U could have missed a gap that needs such a distortion, or an order of the orbitals or charges.", "The electrons with a U may settle in several states, and this is the lowest that a search found in this cell.", "The crystal comes out as a metal with its U, which suits insulators: a U favours moments, and an order of charges or orbitals that would open a gap can be missed."]}, "run_times": {"this_property": ["Our DFT code, r²SCAN+U single point with density of states (9 atoms, 294 k-points, 1,584-point k-mesh for the density of states, spin-polarised): 39 s on 16 vCPUs (Intel Xeon)."]}}